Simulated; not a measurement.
{"formula": "VFe3Ni12", "space_group": "P4/mmm", "property": "magnetic ground state among collinear orders", "method": {"name": "r²SCAN", "program": "dft", "known_error": "On metals of V to Ni other than oxides and halides in our tests, it told rightly whether a magnet has a net moment or is an antiferromagnet in 82 of 96, made strong magnets' net moments 14% too large on average, and gave moments to 13 of 22 that have no magnetic order. Its competing phases and elements may have used any of our builds. Put on one zero, their energies agreed within 0.13 meV per atom in nine of ten, but about one magnetic run in fifty ended in another state."}, "notes": ["The moments are spins alone, and a site's is that within a sphere whose radius is about 0.4 of its atom's shortest bond.", "A label such as Fe1 counts that element's sites, in the structure's order.", "r²SCAN puts the magnetic metals Cr, Fe and Co too low in energy beside many of their compounds, so one that has been made can seem unstable, most of all where that element is among its competing phases.", "Plain r²SCAN's moments in the antiferromagnetic metals that we tested were about right where the measured ones are large, but 1 to 2 μB too high where those are about 2 μB or less. Plain r²SCAN also gives moments, small or large, to many metals that have no magnetic order."], "caution": "Some of these results are doubtful; see the notes after them.", "structure": {"cell": {"a": 3.514, "c": 14.075}, "sites": [["V", "1a", 0, 0, 0], ["Fe", "1b", 0, 0, 0.5], ["Fe", "2g", 0, 0, 0.2516], ["Ni", "1c", 0.5, 0.5, 0], ["Ni", "1d", 0.5, 0.5, 0.5], ["Ni", "2h", 0.5, 0.5, 0.2496], ["Ni", "4i", 0, 0.5, 0.1242], ["Ni", "4i", 0, 0.5, 0.3751]], "relaxed_in": "r²SCAN", "starting_structure": "a calculated one from the Alexandria database"}, "values": {"magnetic_order": "antiferromagnetic", "kind_of_order_is_decided_in_this_method": false, "net_moment_μB_per_formula_unit": 0.0, "site_moments_μB": {"Fe1": [3.22, -3.22], "Fe2": [3.24, -3.24], "Ni2": [0.76, -0.76], "Ni3": [0.77, -0.77], "Ni4": [0.5, -0.5], "Ni5": [0.8, -0.8]}, "list_of_orders": [{"order": "the ground state's order (spins opposed in none of the Fe1–Fe2 pairs at 3.50 Å, none of the Fe1–Fe1 pairs at 3.51 Å and all of the Fe2–Fe2 pairs at 7.09 Å)", "energy_meV_per_magnetic_atom": -2.2}, {"order": "parallel spins", "energy_meV_per_magnetic_atom": 0}, {"order": "spins opposed in half of the Fe1–Fe2 pairs at 3.50 Å, none of the Fe1–Fe1 pairs at 3.51 Å and all of the Fe2–Fe2 pairs at 7.09 Å", "energy_meV_per_magnetic_atom": 37}, {"order": "spins opposed in all of the Fe1–Fe2 pairs at 3.50 Å, none of the Fe1–Fe1 pairs at 3.51 Å and none of the Fe2–Fe2 pairs at 7.09 Å", "energy_meV_per_magnetic_atom": 75}]}, "ground_state": {"method": "r²SCAN", "program": "dft", "energy_above_hull_meV_per_atom": 15}, "notes_on_the_results": {"notes": ["By their coarse meshes of k-points, the list's energies can be several meV off.", "The magnetic order is undecided, since the lowest states are too close to rank with confidence. One of them has a net moment of 16.3 μB per formula unit, and the values are for another. Spins are parallel out to 6.99 Å, and opposed in 1/5 of the Ni3–Ni3 pairs at 7.03 Å and in none of the Ni5–Ni5 pairs at 7.03 Å. That leaves out the Ni atoms with smaller moments.", "This is the lowest state found from 17 collinear starts. The list's distances and energies, per magnetic atom, are from rougher runs with fewer k-points, on the structure relaxed from parallel spins. With the two compared states relaxed and with the full k-points, this state lies 2.2 meV per magnetic atom below parallel spins. The list leaves out further states, from +50 up. The atoms that count as magnetic here are all of the Fe and 7/12 of the Ni."]}}